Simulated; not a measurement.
{"material": "amorphous Pr₀.₆Zr₀.₄O₁.₀₃N₀.₄₄ on 4H-SiC", "family": "amorphous insulators on GaN and silicon carbide", "design": {"channel": "4H-SiC", "host": "Pr", "guest": "Zr", "share": 0.4, "nitrogen": 0.3}, "what": "one periodic stack of amorphous Pr₀.₆Zr₀.₄O₁.₀₃N₀.₄₄ and 4H-SiC(0001), with two interfaces", "formula": "Pr22Zr15C120H24N20O45Si120", "method": "Quenched from the melt with the learned potential PET-MAD, and partly relaxed in r²SCAN (our DFT code) with the channel's inner planes held. The barriers use this stack's line-up, HSE06 edges for the channel, and dielectric-dependent PBE0 edges for the vibrating glass. The channel is two mirrored halves, whose backs are capped with hydrogen and face each other across a gap.", "check_against_measurements": {"summary": "Barriers for holes were compared with 18 photoemission values from three groups, mostly of simple oxides on GaN. A change of insulator within one group's values was 0.63 eV off, against 1.03 eV for predicting no change, but among the metal oxides alone it was hardly better than predicting no change. Barriers for electrons failed the same check (1.6 eV off, no better than no change), and oxynitrides, the interface's own dipole and the other properties are unchecked.", "properties": {"barrier for holes": {"bar": "missed, with an error in a change of 0.63 eV, where 0.5 was allowed and predicting no change gives 1.03", "least_change_taken_as_resolved": "0.65 eV"}}, "failed": {"barrier for electrons": "an error in a change of 1.63 eV, against a bar of 0.50 and 1.60 for predicting no change"}}, "known_limit": "Against 12 measured cases on GaN and SiC, ten of this method's conduction edges were within about 0.8 eV, as often high as low. MgO's was about 3 eV too low, and that of an oxide of Al and Ti 1.5 eV too high. So a change in the barrier for electrons between insulators was no better than predicting none. Where our DFT code holds a lanthanide's 4f shell in the core, it uses pslibrary's PAW files with an added f projector. That projector was set by agreement with VASP, so a repeat in VASP isn't wholly independent.", "caveats": ["The learned potential treated Pr as La. DFT has Pr with its 4f shell in the core, so the edges leave out any 4f levels.", "By our own rule, a cell is partly crystallised if its cations' strongest Bragg peak is over half a perfect crystal's. Glassy ones have 0.15 to 0.4 of it, and some lie between.", "The hybrid's gaps of these glasses can miss those of real films by about 2 eV either way. Silica's is 9.9 eV against a measured 8.9 (Afanas'ev and Stesmans, 2000), and MgO's barriers on GaN are 2.3 eV for holes and 0.1 for electrons, against a measured 1.2 and 2.8 (Supardan and colleagues, 2019)."], "quench_ps": 13.8, "partly_crystallised": false, "strongest_bragg_peak_of_the_cations": 0.285, "barriers_ev": {"electrons": -0.11, "holes": 0.696}, "r2scan_gap_at_one_k_point_ev": 1.442, "largest_force_left_ev_angstrom": 0.075, "structure_from_learned_potential": {"lattice_angstrom": [[9.228, 5.328, 0.0], [-9.228, 5.328, 0.0], [0.0, 0.0, 46.367]], "sites_fractional": [["Si", 0.9892, 0.4924, 0.5899], ["Si", 0.1627, 0.834, 0.5946], ["Si", 0.0019, 0.0058, 0.5922], ["Si", 0.1603, 0.3344, 0.5896], ["Si", 0.3255, 0.6651, 0.5916], ["Si", 0.3298, 0.1692, 0.5911], ["Si", 0.4947, 0.5038, 0.5907], ["Si", 0.6717, 0.8336, 0.5922], ["Si", 0.5038, 0.9965, 0.5968], ["Si", 0.6605, 0.3324, 0.5928], ["Si", 0.8298, 0.6624, 0.5928], ["Si", 0.8345, 0.1659, 0.5858], ["C", 0.1592, 0.6655, 0.5785], ["C", 0.3346, 0.9995, 0.5804], ["C", 0.1648, 0.1686, 0.5768], ["C", 0.3288, 0.5012, 0.5771], ["C", 0.5, 0.8316, 0.5795], ["C", 0.497, 0.3356, 0.5778], ["C", 0.6656, 0.6664, 0.5776], ["C", 0.8336, 0.9982, 0.5768], ["C", 0.6632, 0.1653, 0.5789], ["C", 0.8266, 0.4966, 0.5772], ["C", 0.9981, 0.8345, 0.5791], ["C", 0.9975, 0.3337, 0.5748], ["Si", 0.1652, 0.6671, 0.5374], ["Si", 0.3338, 0.9993, 0.5383], ["Si", 0.1664, 0.1665, 0.5366], ["Si", 0.3329, 0.5005, 0.5366], ["Si", 0.4999, 0.8334, 0.5379], ["Si", 0.5, 0.3341, 0.537], ["Si", 0.6666, 0.6667, 0.5371], ["Si", 0.8334, 0.9993, 0.5363], ["Si", 0.6655, 0.1662, 0.5373], ["Si", 0.8317, 0.4995, 0.5369], ["Si", 0.0001, 0.8336, 0.5379], ["Si", 0.9996, 0.3335, 0.5352], ["C", 0.1667, 0.5, 0.5233], ["C", 0.3333, 0.8333, 0.5233], ["C", 0.1667, 1.0, 0.5233], ["C", 0.3333, 0.3333, 0.5233], ["C", 0.5, 0.6667, 0.5233], ["C", 0.5, 0.1667, 0.5233], ["C", 0.6667, 0.5, 0.5233], ["C", 0.8333, 0.8333, 0.5233], ["C", 0.6667, 1.0, 0.5233], ["C", 0.8333, 0.3333, 0.5233], ["C", 0.0, 0.6667, 0.5233], ["C", 0.0, 0.1667, 0.5233], ["Si", 0.1667, 0.5, 0.4824], ["Si", 0.3333, 0.8333, 0.4824], ["Si", 0.1667, 1.0, 0.4824], ["Si", 0.3333, 0.3333, 0.4824], ["Si", 0.5, 0.6667, 0.4824], ["Si", 0.5, 0.1667, 0.4824], ["Si", 0.6667, 0.5, 0.4824], ["Si", 0.8333, 0.8333, 0.4824], ["Si", 0.6667, 1.0, 0.4824], ["Si", 0.8333, 0.3333, 0.4824], ["Si", 0.0, 0.6667, 0.4824], ["Si", 0.0, 0.1667, 0.4824], ["C", 0.1667, 0.6667, 0.4688], ["C", 0.3333, 0.0, 0.4688], ["C", 0.1667, 0.1667, 0.4688], ["C", 0.3333, 0.5, 0.4688], ["C", 0.5, 0.8333, 0.4688], ["C", 0.5, 0.3333, 0.4688], ["C", 0.6667, 0.6667, 0.4688], ["C", 0.8333, 0.0, 0.4688], ["C", 0.6667, 0.1667, 0.4688], ["C", 0.8333, 0.5, 0.4688], ["C", 0.0, 0.8333, 0.4688], ["C", 0.0, 0.3333, 0.4688], ["Si", 0.1667, 0.6667, 0.4281], ["Si", 0.3333, 0.0, 0.4281], ["Si", 0.1667, 0.1667, 0.4281], ["Si", 0.3333, 0.5, 0.4281], ["Si", 0.5, 0.8333, 0.4281], ["Si", 0.5, 0.3333, 0.4281], ["Si", 0.6667, 0.6667, 0.4281], ["Si", 0.8333, 0.0, 0.4281], ["Si", 0.6667, 0.1667, 0.4281], ["Si", 0.8333, 0.5, 0.4281], ["Si", 0.0, 0.8333, 0.4281], ["Si", 0.0, 0.3333, 0.4281], ["C", 1.0, 0.5, 0.4147], ["C", 0.1667, 0.8333, 0.4147], ["C", 0.0, 0.0, 0.4147], ["C", 0.1667, 0.3333, 0.4147], ["C", 0.3333, 0.6667, 0.4147], ["C", 0.3333, 0.1667, 0.4147], ["C", 0.5, 0.5, 0.4147], ["C", 0.6667, 0.8333, 0.4147], ["C", 0.5, 1.0, 0.4147], ["C", 0.6667, 0.3333, 0.4147], ["C", 0.8333, 0.6667, 0.4147], ["C", 0.8333, 0.1667, 0.4147], ["Si", 1.0, 0.5, 0.3738], ["Si", 0.1667, 0.8333, 0.3738], ["Si", 0.0, 0.0, 0.3738], ["Si", 0.1667, 0.3333, 0.3738], ["Si", 0.3333, 0.6667, 0.3738], ["Si", 0.3333, 0.1667, 0.3738], ["Si", 0.5, 0.5, 0.3738], ["Si", 0.6667, 0.8333, 0.3738], ["Si", 0.5, 1.0, 0.3738], ["Si", 0.6667, 0.3333, 0.3738], ["Si", 0.8333, 0.6667, 0.3738], ["Si", 0.8333, 0.1667, 0.3738], ["C", 0.1667, 0.6667, 0.3602], ["C", 0.3333, 0.0, 0.3602], ["C", 0.1667, 0.1667, 0.3602], ["C", 0.3333, 0.5, 0.3602], ["C", 0.5, 0.8333, 0.3602], ["C", 0.5, 0.3333, 0.3602], ["C", 0.6667, 0.6667, 0.3602], ["C", 0.8333, 0.0, 0.3602], ["C", 0.6667, 0.1667, 0.3602], ["C", 0.8333, 0.5, 0.3602], ["C", 0.0, 0.8333, 0.3602], ["C", 0.0, 0.3333, 0.3602], ["H", 0.1667, 0.6667, 0.3371], ["H", 0.3333, 0.0, 0.3371], ["H", 0.1667, 0.1667, 0.3371], ["H", 0.3333, 0.5, 0.3371], ["H", 0.5, 0.8333, 0.3371], ["H", 0.5, 0.3333, 0.3371], ["H", 0.6667, 0.6667, 0.3371], ["H", 0.8333, 0.0, 0.3371], ["H", 0.6667, 0.1667, 0.3371], ["H", 0.8333, 0.5, 0.3371], ["H", 0.0, 0.8333, 0.3371], ["H", 0.0, 0.3333, 0.3371], ["Si", 0.9992, 0.5087, 0.9989], ["Si", 0.1677, 0.8368, 0.0], ["Si", 0.9985, 0.9995, 0.9982], ["Si", 0.1641, 0.3374, 0.0001], ["Si", 0.3348, 0.67, 0.9989], ["Si", 0.3326, 0.1723, 0.999], ["Si", 0.4985, 0.5038, 0.9997], ["Si", 0.6659, 0.8403, 0.0012], ["Si", 0.4973, 0.001, 0.9989], ["Si", 0.6668, 0.3373, 0.9974], ["Si", 0.8302, 0.6675, 0.0025], ["Si", 0.8319, 0.174, 0.9992], ["C", 0.1685, 0.6705, 0.0131], ["C", 0.3322, 0.0044, 0.0133], ["C", 0.1638, 0.1674, 0.0127], ["C", 0.3325, 0.5035, 0.0136], ["C", 0.4978, 0.8358, 0.014], ["C", 0.5001, 0.3373, 0.0128], ["C", 0.6647, 0.6709, 0.014], ["C", 0.8358, 0.0061, 0.0129], ["C", 0.664, 0.1689, 0.013], ["C", 0.8312, 0.5011, 0.0139], ["C", 0.0002, 0.8359, 0.0135], ["C", 0.9982, 0.3398, 0.0131], ["Si", 0.1672, 0.6671, 0.0539], ["Si", 0.3334, 0.0011, 0.0539], ["Si", 0.166, 0.1663, 0.0537], ["Si", 0.3332, 0.5008, 0.0541], ["Si", 0.4993, 0.8337, 0.0543], ["Si", 0.5001, 0.3337, 0.0536], ["Si", 0.6665, 0.667, 0.0546], ["Si", 0.8342, 0.0017, 0.0539], ["Si", 0.6661, 0.1671, 0.0536], ["Si", 0.8327, 0.4997, 0.0543], ["Si", 1.0, 0.8338, 0.0543], ["Si", 0.9994, 0.3346, 0.0539], ["C", 0.1667, 0.5, 0.0678], ["C", 0.3333, 0.8333, 0.0678], ["C", 0.1667, 1.0, 0.0678], ["C", 0.3333, 0.3333, 0.0678], ["C", 0.5, 0.6667, 0.0678], ["C", 0.5, 0.1667, 0.0678], ["C", 0.6667, 0.5, 0.0678], ["C", 0.8333, 0.8333, 0.0678], ["C", 0.6667, 1.0, 0.0678], ["C", 0.8333, 0.3333, 0.0678], ["C", 0.0, 0.6667, 0.0678], ["C", 0.0, 0.1667, 0.0678], ["Si", 0.1667, 0.5, 0.1086], ["Si", 0.3333, 0.8333, 0.1086], ["Si", 0.1667, 1.0, 0.1086], ["Si", 0.3333, 0.3333, 0.1086], ["Si", 0.5, 0.6667, 0.1086], ["Si", 0.5, 0.1667, 0.1086], ["Si", 0.6667, 0.5, 0.1086], ["Si", 0.8333, 0.8333, 0.1086], ["Si", 0.6667, 1.0, 0.1086], ["Si", 0.8333, 0.3333, 0.1086], ["Si", 0.0, 0.6667, 0.1086], ["Si", 0.0, 0.1667, 0.1086], ["C", 0.1667, 0.6667, 0.1222], ["C", 0.3333, 0.0, 0.1222], ["C", 0.1667, 0.1667, 0.1222], ["C", 0.3333, 0.5, 0.1222], ["C", 0.5, 0.8333, 0.1222], ["C", 0.5, 0.3333, 0.1222], ["C", 0.6667, 0.6667, 0.1222], ["C", 0.8333, 0.0, 0.1222], ["C", 0.6667, 0.1667, 0.1222], ["C", 0.8333, 0.5, 0.1222], ["C", 0.0, 0.8333, 0.1222], ["C", 0.0, 0.3333, 0.1222], ["Si", 0.1667, 0.6667, 0.1629], ["Si", 0.3333, 0.0, 0.1629], ["Si", 0.1667, 0.1667, 0.1629], ["Si", 0.3333, 0.5, 0.1629], ["Si", 0.5, 0.8333, 0.1629], ["Si", 0.5, 0.3333, 0.1629], ["Si", 0.6667, 0.6667, 0.1629], ["Si", 0.8333, 0.0, 0.1629], ["Si", 0.6667, 0.1667, 0.1629], ["Si", 0.8333, 0.5, 0.1629], ["Si", 0.0, 0.8333, 0.1629], ["Si", 0.0, 0.3333, 0.1629], ["C", 1.0, 0.5, 0.1764], ["C", 0.1667, 0.8333, 0.1764], ["C", 0.0, 0.0, 0.1764], ["C", 0.1667, 0.3333, 0.1764], ["C", 0.3333, 0.6667, 0.1764], ["C", 0.3333, 0.1667, 0.1764], ["C", 0.5, 0.5, 0.1764], ["C", 0.6667, 0.8333, 0.1764], ["C", 0.5, 1.0, 0.1764], ["C", 0.6667, 0.3333, 0.1764], ["C", 0.8333, 0.6667, 0.1764], ["C", 0.8333, 0.1667, 0.1764], ["Si", 1.0, 0.5, 0.2172], ["Si", 0.1667, 0.8333, 0.2172], ["Si", 0.0, 0.0, 0.2172], ["Si", 0.1667, 0.3333, 0.2172], ["Si", 0.3333, 0.6667, 0.2172], ["Si", 0.3333, 0.1667, 0.2172], ["Si", 0.5, 0.5, 0.2172], ["Si", 0.6667, 0.8333, 0.2172], ["Si", 0.5, 1.0, 0.2172], ["Si", 0.6667, 0.3333, 0.2172], ["Si", 0.8333, 0.6667, 0.2172], ["Si", 0.8333, 0.1667, 0.2172], ["C", 0.1667, 0.6667, 0.2308], ["C", 0.3333, 0.0, 0.2308], ["C", 0.1667, 0.1667, 0.2308], ["C", 0.3333, 0.5, 0.2308], ["C", 0.5, 0.8333, 0.2308], ["C", 0.5, 0.3333, 0.2308], ["C", 0.6667, 0.6667, 0.2308], ["C", 0.8333, 0.0, 0.2308], ["C", 0.6667, 0.1667, 0.2308], ["C", 0.8333, 0.5, 0.2308], ["C", 0.0, 0.8333, 0.2308], ["C", 0.0, 0.3333, 0.2308], ["H", 0.1667, 0.6667, 0.2539], ["H", 0.3333, 0.0, 0.2539], ["H", 0.1667, 0.1667, 0.2539], ["H", 0.3333, 0.5, 0.2539], ["H", 0.5, 0.8333, 0.2539], ["H", 0.5, 0.3333, 0.2539], ["H", 0.6667, 0.6667, 0.2539], ["H", 0.8333, 0.0, 0.2539], ["H", 0.6667, 0.1667, 0.2539], ["H", 0.8333, 0.5, 0.2539], ["H", 0.0, 0.8333, 0.2539], ["H", 0.0, 0.3333, 0.2539], ["Zr", 0.498, 0.1594, 0.9408], ["N", 0.6697, 0.3361, 0.9608], ["N", 0.4744, 0.8102, 0.9064], ["N", 0.216, 0.6292, 0.7506], ["Zr", 0.398, 0.8212, 0.7321], ["O", 0.221, 0.4295, 0.8609], ["O", 0.6618, 0.8461, 0.9664], ["Pr", 0.2218, 0.2765, 0.6603], ["O", 0.1709, 0.8825, 0.766], ["N", 0.0348, 0.7294, 0.6998], ["Zr", 0.5815, 0.7797, 0.8001], ["O", 0.7037, 0.6037, 0.6877], ["N", 0.6712, 0.6746, 0.8237], ["Zr", 0.2331, 0.2484, 0.842], ["Zr", 0.0734, 0.6655, 0.7791], ["O", 0.5934, 0.8799, 0.8421], ["O", 0.1395, 0.1434, 0.8804], ["Pr", 0.844, 0.26, 0.8025], ["O", 0.7319, 0.4693, 0.8865], ["O", 0.332, 0.0078, 0.9135], ["N", 0.7671, 0.2195, 0.748], ["Zr", 0.5802, 0.9821, 0.8783], ["O", 0.6239, 0.184, 0.9025], ["O", 0.1932, 0.0579, 0.8243], ["Zr", 0.3103, 0.8205, 0.9338], ["N", 0.5273, 0.9974, 0.6341], ["N", 0.6481, 0.3186, 0.6303], ["O", 0.2367, 0.3536, 0.747], ["O", 0.9927, 0.5286, 0.9642], ["O", 0.9073, 0.3948, 0.6848], ["Pr", 0.0848, 0.4134, 0.7216], ["O", 0.0185, 0.2845, 0.9154], ["O", 0.4636, 0.0601, 0.8539], ["O", 0.6856, 0.3521, 0.826], ["N", 0.3797, 0.0002, 0.7162], ["Pr", 0.9275, 0.8371, 0.6596], ["O", 0.7385, 0.7625, 0.9209], ["O", 0.3102, 0.6621, 0.6266], ["N", 0.8174, 0.6444, 0.6292], ["Zr", 0.1442, 0.9212, 0.7189], ["Pr", 0.4809, 0.6072, 0.8626], ["Zr", 0.1484, 0.5573, 0.836], ["Pr", 0.1875, 0.9348, 0.8728], ["O", 0.9914, 0.9786, 0.9625], ["Zr", 0.5936, 0.2902, 0.8655], ["O", 0.7844, 0.975, 0.7926], ["O", 0.4301, 0.514, 0.9086], ["O", 0.4385, 0.34, 0.8592], ["Pr", 0.763, 0.993, 0.7417], ["N", 0.2605, 0.5068, 0.6875], ["N", 0.1179, 0.7302, 0.8245], ["N", 0.7999, 0.0653, 0.8803], ["Pr", 0.9434, 0.7474, 0.9366], ["O", 0.8317, 0.1815, 0.9641], ["O", 0.3148, 0.3533, 0.8026], ["O", 0.0055, 0.0243, 0.627], ["O", 0.943, 0.8176, 0.8727], ["Pr", 0.3932, 0.0821, 0.6617], ["O", 0.1189, 0.7304, 0.9092], ["Zr", 0.5435, 0.1625, 0.7452], ["O", 0.1643, 0.3392, 0.9658], ["Zr", 0.5345, 0.6819, 0.936], ["Pr", 0.1112, 0.6117, 0.659], ["O", 0.436, 0.1643, 0.782], ["O", 0.3384, 0.1833, 0.9634], ["O", 0.4988, 0.5195, 0.9649], ["Pr", 0.2523, 0.3009, 0.9268], ["Pr", 0.5072, 0.7703, 0.6572], ["O", 0.1384, 0.3394, 0.6237], ["Pr", 0.8362, 0.0229, 0.9318], ["N", 0.3637, 0.654, 0.8167], ["Pr", 0.8559, 0.9399, 0.8433], ["Pr", 0.8604, 0.3793, 0.928], ["Zr", 0.9915, 0.2682, 0.8725], ["Pr", 0.7882, 0.23, 0.647], ["O", 0.9642, 0.4577, 0.6245], ["N", 0.5655, 0.8243, 0.7091], ["N", 0.4769, 0.9908, 0.9623], ["Zr", 0.2823, 0.5154, 0.7804], ["O", 0.322, 0.1813, 0.6259], ["O", 0.8631, 0.5671, 0.7719], ["O", 0.1568, 0.832, 0.6303], ["O", 0.6969, 0.8413, 0.6272], ["O", 0.1619, 0.0356, 0.682], ["Pr", 0.8618, 0.6059, 0.8467], ["Pr", 0.8154, 0.5074, 0.7198], ["O", 0.1622, 0.8317, 0.9648], ["O", 0.0155, 0.0074, 0.7368], ["Pr", 0.3665, 0.9469, 0.8069], ["O", 0.5075, 0.6178, 0.7676], ["N", 0.0709, 0.4631, 0.7969], ["Zr", 0.6308, 0.4832, 0.6499], ["N", 0.5782, 0.3737, 0.7396], ["O", 0.3461, 0.681, 0.963], ["O", 0.4877, 0.5136, 0.6264], ["Pr", 0.581, 0.4433, 0.7891], ["O", 0.011, 0.1912, 0.8306], ["Pr", 0.4721, 0.5135, 0.7155], ["N", 0.9469, 0.4171, 0.8569], ["O", 0.4524, 0.3399, 0.6775], ["N", 0.5129, 0.9275, 0.7679], ["Pr", 0.1853, 0.1312, 0.7736]]}, "structure_after_r2scan": {"lattice_angstrom": [[9.228, 5.328, 0.0], [-9.228, 5.328, 0.0], [0.0, 0.0, 46.367]], "sites_fractional": [["Si", 0.9943, 0.4981, 0.5899], ["Si", 0.1645, 0.8302, 0.5942], ["Si", 0.005, 0.0044, 0.5931], ["Si", 0.1605, 0.3317, 0.5907], ["Si", 0.3304, 0.6645, 0.5919], ["Si", 0.333, 0.1658, 0.5915], ["Si", 0.4964, 0.5011, 0.5909], ["Si", 0.6713, 0.8306, 0.5915], ["Si", 0.5063, 0.9952, 0.5965], ["Si", 0.6648, 0.3335, 0.593], ["Si", 0.8299, 0.6622, 0.5918], ["Si", 0.8328, 0.1635, 0.5802], ["C", 0.1643, 0.6652, 0.5783], ["C", 0.3361, 0.9971, 0.5803], ["C", 0.1672, 0.1678, 0.5776], ["C", 0.329, 0.4983, 0.5778], ["C", 0.5017, 0.8311, 0.5791], ["C", 0.4996, 0.3335, 0.5782], ["C", 0.6652, 0.6647, 0.577], ["C", 0.8359, 0.9981, 0.5772], ["C", 0.6648, 0.1648, 0.5788], ["C", 0.8297, 0.4968, 0.5769], ["C", 0.9999, 0.834, 0.5792], ["C", 0.9978, 0.3333, 0.5755], ["Si", 0.1662, 0.6673, 0.5374], ["Si", 0.3336, 0.9982, 0.5384], ["Si", 0.1673, 0.1665, 0.5371], ["Si", 0.333, 0.4997, 0.5371], ["Si", 0.4994, 0.8325, 0.5379], ["Si", 0.5005, 0.3341, 0.5373], ["Si", 0.6659, 0.6659, 0.5369], ["Si", 0.8341, 0.9983, 0.5357], ["Si", 0.6649, 0.1665, 0.5363], ["Si", 0.8321, 0.4999, 0.5369], ["Si", 0.0008, 0.8338, 0.5379], ["Si", 0.0005, 0.3342, 0.535], ["C", 0.1667, 0.5, 0.5233], ["C", 0.3333, 0.8333, 0.5233], ["C", 0.1667, 1.0, 0.5233], ["C", 0.3333, 0.3333, 0.5233], ["C", 0.5, 0.6667, 0.5233], ["C", 0.5, 0.1667, 0.5233], ["C", 0.6667, 0.5, 0.5233], ["C", 0.8333, 0.8333, 0.5233], ["C", 0.6667, 1.0, 0.5233], ["C", 0.8333, 0.3333, 0.5233], ["C", 0.0, 0.6667, 0.5233], ["C", 0.0, 0.1667, 0.5233], ["Si", 0.1667, 0.5, 0.4824], ["Si", 0.3333, 0.8333, 0.4824], ["Si", 0.1667, 1.0, 0.4824], ["Si", 0.3333, 0.3333, 0.4824], ["Si", 0.5, 0.6667, 0.4824], ["Si", 0.5, 0.1667, 0.4824], ["Si", 0.6667, 0.5, 0.4824], ["Si", 0.8333, 0.8333, 0.4824], ["Si", 0.6667, 1.0, 0.4824], ["Si", 0.8333, 0.3333, 0.4824], ["Si", 0.0, 0.6667, 0.4824], ["Si", 0.0, 0.1667, 0.4824], ["C", 0.1667, 0.6667, 0.4688], ["C", 0.3333, 0.0, 0.4688], ["C", 0.1667, 0.1667, 0.4688], ["C", 0.3333, 0.5, 0.4688], ["C", 0.5, 0.8333, 0.4688], ["C", 0.5, 0.3333, 0.4688], ["C", 0.6667, 0.6667, 0.4688], ["C", 0.8333, 0.0, 0.4688], ["C", 0.6667, 0.1667, 0.4688], ["C", 0.8333, 0.5, 0.4688], ["C", 0.0, 0.8333, 0.4688], ["C", 0.0, 0.3333, 0.4688], ["Si", 0.1667, 0.6667, 0.4281], ["Si", 0.3333, 0.0, 0.4281], ["Si", 0.1667, 0.1667, 0.4281], ["Si", 0.3333, 0.5, 0.4281], ["Si", 0.5, 0.8333, 0.4281], ["Si", 0.5, 0.3333, 0.4281], ["Si", 0.6667, 0.6667, 0.4281], ["Si", 0.8333, 0.0, 0.4281], ["Si", 0.6667, 0.1667, 0.4281], ["Si", 0.8333, 0.5, 0.4281], ["Si", 0.0, 0.8333, 0.4281], ["Si", 0.0, 0.3333, 0.4281], ["C", 1.0, 0.5, 0.4147], ["C", 0.1667, 0.8333, 0.4147], ["C", 0.0, 0.0, 0.4147], ["C", 0.1667, 0.3333, 0.4147], ["C", 0.3333, 0.6667, 0.4147], ["C", 0.3333, 0.1667, 0.4147], ["C", 0.5, 0.5, 0.4147], ["C", 0.6667, 0.8333, 0.4147], ["C", 0.5, 1.0, 0.4147], ["C", 0.6667, 0.3333, 0.4147], ["C", 0.8333, 0.6667, 0.4147], ["C", 0.8333, 0.1667, 0.4147], ["Si", 1.0, 0.5, 0.3738], ["Si", 0.1667, 0.8333, 0.3738], ["Si", 0.0, 0.0, 0.3738], ["Si", 0.1667, 0.3333, 0.3738], ["Si", 0.3333, 0.6667, 0.3738], ["Si", 0.3333, 0.1667, 0.3738], ["Si", 0.5, 0.5, 0.3738], ["Si", 0.6667, 0.8333, 0.3738], ["Si", 0.5, 1.0, 0.3738], ["Si", 0.6667, 0.3333, 0.3738], ["Si", 0.8333, 0.6667, 0.3738], ["Si", 0.8333, 0.1667, 0.3738], ["C", 0.1667, 0.6667, 0.3602], ["C", 0.3333, 0.0, 0.3602], ["C", 0.1667, 0.1667, 0.3602], ["C", 0.3333, 0.5, 0.3602], ["C", 0.5, 0.8333, 0.3602], ["C", 0.5, 0.3333, 0.3602], ["C", 0.6667, 0.6667, 0.3602], ["C", 0.8333, 0.0, 0.3602], ["C", 0.6667, 0.1667, 0.3602], ["C", 0.8333, 0.5, 0.3602], ["C", 0.0, 0.8333, 0.3602], ["C", 0.0, 0.3333, 0.3602], ["H", 0.1667, 0.6667, 0.3371], ["H", 0.3333, 0.0, 0.3371], ["H", 0.1667, 0.1667, 0.3371], ["H", 0.3333, 0.5, 0.3371], ["H", 0.5, 0.8333, 0.3371], ["H", 0.5, 0.3333, 0.3371], ["H", 0.6667, 0.6667, 0.3371], ["H", 0.8333, 0.0, 0.3371], ["H", 0.6667, 0.1667, 0.3371], ["H", 0.8333, 0.5, 0.3371], ["H", 0.0, 0.8333, 0.3371], ["H", 0.0, 0.3333, 0.3371], ["Si", 0.0014, 0.5077, 0.9982], ["Si", 0.1708, 0.8337, 0.9989], ["Si", 0.001, 0.9988, 0.9977], ["Si", 0.1665, 0.336, 0.9996], ["Si", 0.337, 0.6667, 0.9992], ["Si", 0.3349, 0.1687, 0.9989], ["Si", 0.4975, 0.4976, 0.0004], ["Si", 0.6671, 0.8381, 0.0011], ["Si", 0.4997, 0.9985, 0.9994], ["Si", 0.6665, 0.3326, 0.9971], ["Si", 0.8312, 0.6653, 0.0084], ["Si", 0.8333, 0.1705, 0.999], ["C", 0.1699, 0.6682, 0.0127], ["C", 0.3328, 0.0012, 0.013], ["C", 0.1659, 0.1656, 0.0122], ["C", 0.3337, 0.5008, 0.0139], ["C", 0.4999, 0.8333, 0.0141], ["C", 0.5013, 0.3336, 0.013], ["C", 0.6654, 0.668, 0.014], ["C", 0.8372, 0.0033, 0.0127], ["C", 0.6664, 0.1669, 0.013], ["C", 0.8321, 0.4989, 0.0135], ["C", 0.0017, 0.8333, 0.0126], ["C", 0.9995, 0.3383, 0.0125], ["Si", 0.1679, 0.6666, 0.0537], ["Si", 0.3336, 0.0002, 0.0537], ["Si", 0.1663, 0.1664, 0.0534], ["Si", 0.3329, 0.4999, 0.0541], ["Si", 0.4997, 0.8337, 0.0543], ["Si", 0.4998, 0.3323, 0.0537], ["Si", 0.6655, 0.6665, 0.0553], ["Si", 0.8345, 0.0017, 0.0537], ["Si", 0.666, 0.1664, 0.0536], ["Si", 0.8326, 0.4983, 0.0548], ["Si", 0.0011, 0.8341, 0.0548], ["Si", 1.0, 0.3347, 0.0535], ["C", 0.1667, 0.5, 0.0678], ["C", 0.3333, 0.8333, 0.0678], ["C", 0.1667, 1.0, 0.0678], ["C", 0.3333, 0.3333, 0.0678], ["C", 0.5, 0.6667, 0.0678], ["C", 0.5, 0.1667, 0.0678], ["C", 0.6667, 0.5, 0.0678], ["C", 0.8333, 0.8333, 0.0678], ["C", 0.6667, 1.0, 0.0678], ["C", 0.8333, 0.3333, 0.0678], ["C", 0.0, 0.6667, 0.0678], ["C", 0.0, 0.1667, 0.0678], ["Si", 0.1667, 0.5, 0.1086], ["Si", 0.3333, 0.8333, 0.1086], ["Si", 0.1667, 1.0, 0.1086], ["Si", 0.3333, 0.3333, 0.1086], ["Si", 0.5, 0.6667, 0.1086], ["Si", 0.5, 0.1667, 0.1086], ["Si", 0.6667, 0.5, 0.1086], ["Si", 0.8333, 0.8333, 0.1086], ["Si", 0.6667, 1.0, 0.1086], ["Si", 0.8333, 0.3333, 0.1086], ["Si", 0.0, 0.6667, 0.1086], ["Si", 0.0, 0.1667, 0.1086], ["C", 0.1667, 0.6667, 0.1222], ["C", 0.3333, 0.0, 0.1222], ["C", 0.1667, 0.1667, 0.1222], ["C", 0.3333, 0.5, 0.1222], ["C", 0.5, 0.8333, 0.1222], ["C", 0.5, 0.3333, 0.1222], ["C", 0.6667, 0.6667, 0.1222], ["C", 0.8333, 0.0, 0.1222], ["C", 0.6667, 0.1667, 0.1222], ["C", 0.8333, 0.5, 0.1222], ["C", 0.0, 0.8333, 0.1222], ["C", 0.0, 0.3333, 0.1222], ["Si", 0.1667, 0.6667, 0.1629], ["Si", 0.3333, 0.0, 0.1629], ["Si", 0.1667, 0.1667, 0.1629], ["Si", 0.3333, 0.5, 0.1629], ["Si", 0.5, 0.8333, 0.1629], ["Si", 0.5, 0.3333, 0.1629], ["Si", 0.6667, 0.6667, 0.1629], ["Si", 0.8333, 0.0, 0.1629], ["Si", 0.6667, 0.1667, 0.1629], ["Si", 0.8333, 0.5, 0.1629], ["Si", 0.0, 0.8333, 0.1629], ["Si", 0.0, 0.3333, 0.1629], ["C", 1.0, 0.5, 0.1764], ["C", 0.1667, 0.8333, 0.1764], ["C", 0.0, 0.0, 0.1764], ["C", 0.1667, 0.3333, 0.1764], ["C", 0.3333, 0.6667, 0.1764], ["C", 0.3333, 0.1667, 0.1764], ["C", 0.5, 0.5, 0.1764], ["C", 0.6667, 0.8333, 0.1764], ["C", 0.5, 1.0, 0.1764], ["C", 0.6667, 0.3333, 0.1764], ["C", 0.8333, 0.6667, 0.1764], ["C", 0.8333, 0.1667, 0.1764], ["Si", 1.0, 0.5, 0.2172], ["Si", 0.1667, 0.8333, 0.2172], ["Si", 0.0, 0.0, 0.2172], ["Si", 0.1667, 0.3333, 0.2172], ["Si", 0.3333, 0.6667, 0.2172], ["Si", 0.3333, 0.1667, 0.2172], ["Si", 0.5, 0.5, 0.2172], ["Si", 0.6667, 0.8333, 0.2172], ["Si", 0.5, 1.0, 0.2172], ["Si", 0.6667, 0.3333, 0.2172], ["Si", 0.8333, 0.6667, 0.2172], ["Si", 0.8333, 0.1667, 0.2172], ["C", 0.1667, 0.6667, 0.2308], ["C", 0.3333, 0.0, 0.2308], ["C", 0.1667, 0.1667, 0.2308], ["C", 0.3333, 0.5, 0.2308], ["C", 0.5, 0.8333, 0.2308], ["C", 0.5, 0.3333, 0.2308], ["C", 0.6667, 0.6667, 0.2308], ["C", 0.8333, 0.0, 0.2308], ["C", 0.6667, 0.1667, 0.2308], ["C", 0.8333, 0.5, 0.2308], ["C", 0.0, 0.8333, 0.2308], ["C", 0.0, 0.3333, 0.2308], ["H", 0.1667, 0.6667, 0.2539], ["H", 0.3333, 0.0, 0.2539], ["H", 0.1667, 0.1667, 0.2539], ["H", 0.3333, 0.5, 0.2539], ["H", 0.5, 0.8333, 0.2539], ["H", 0.5, 0.3333, 0.2539], ["H", 0.6667, 0.6667, 0.2539], ["H", 0.8333, 0.0, 0.2539], ["H", 0.6667, 0.1667, 0.2539], ["H", 0.8333, 0.5, 0.2539], ["H", 0.0, 0.8333, 0.2539], ["H", 0.0, 0.3333, 0.2539], ["Zr", 0.5089, 0.1528, 0.9404], ["N", 0.6735, 0.3307, 0.9605], ["N", 0.4912, 0.8019, 0.9083], ["N", 0.2408, 0.6046, 0.751], ["Zr", 0.4188, 0.8023, 0.7334], ["O", 0.2437, 0.4048, 0.8609], ["O", 0.6646, 0.8349, 0.9663], ["Pr", 0.2276, 0.2609, 0.6597], ["O", 0.2107, 0.8625, 0.7659], ["N", 0.0671, 0.7222, 0.6979], ["Zr", 0.6098, 0.7497, 0.8018], ["O", 0.7261, 0.5957, 0.688], ["N", 0.7029, 0.6447, 0.8247], ["Zr", 0.2581, 0.2274, 0.8426], ["Zr", 0.1017, 0.6459, 0.7791], ["O", 0.6143, 0.8405, 0.8448], ["O", 0.1614, 0.1218, 0.8808], ["Pr", 0.8729, 0.2355, 0.8045], ["O", 0.7626, 0.4494, 0.8879], ["O", 0.3468, 0.0013, 0.9128], ["N", 0.8005, 0.1932, 0.749], ["Zr", 0.6005, 0.9585, 0.8781], ["O", 0.6445, 0.164, 0.9034], ["O", 0.2218, 0.0377, 0.8246], ["Zr", 0.3248, 0.8132, 0.9343], ["N", 0.5393, 0.0003, 0.6334], ["N", 0.6614, 0.3196, 0.6306], ["O", 0.2558, 0.3284, 0.7487], ["O", 0.9895, 0.5311, 0.9635], ["O", 0.9173, 0.3792, 0.6852], ["Pr", 0.0917, 0.3789, 0.7256], ["O", 0.0259, 0.2604, 0.9158], ["O", 0.4944, 0.0406, 0.8527], ["O", 0.7146, 0.3336, 0.8262], ["N", 0.4121, 0.9908, 0.7157], ["Pr", 0.9693, 0.8238, 0.6578], ["O", 0.7459, 0.7435, 0.9213], ["O", 0.3258, 0.6643, 0.6272], ["N", 0.8143, 0.6419, 0.6277], ["Zr", 0.1743, 0.9119, 0.7181], ["Pr", 0.5032, 0.5797, 0.8629], ["Zr", 0.1724, 0.5348, 0.8364], ["Pr", 0.2128, 0.9173, 0.8715], ["O", 0.9977, 0.9759, 0.9621], ["Zr", 0.6222, 0.2711, 0.8658], ["O", 0.8057, 0.9475, 0.7957], ["O", 0.437, 0.4952, 0.9095], ["O", 0.4656, 0.3185, 0.8602], ["Pr", 0.7809, 0.9606, 0.7447], ["N", 0.256, 0.4704, 0.6884], ["N", 0.145, 0.7108, 0.825], ["N", 0.8203, 0.0444, 0.8801], ["Pr", 0.9617, 0.7356, 0.9313], ["O", 0.8343, 0.1727, 0.9638], ["O", 0.3478, 0.3318, 0.8034], ["O", 0.0101, 0.0203, 0.6282], ["O", 0.9647, 0.7936, 0.8759], ["Pr", 0.4291, 0.1013, 0.6635], ["O", 0.1437, 0.7181, 0.9077], ["Zr", 0.5804, 0.1502, 0.7448], ["O", 0.1698, 0.3414, 0.9653], ["Zr", 0.5426, 0.6657, 0.9361], ["Pr", 0.1371, 0.5886, 0.6617], ["O", 0.4736, 0.1456, 0.7821], ["O", 0.3452, 0.1749, 0.963], ["O", 0.501, 0.5079, 0.9657], ["Pr", 0.2574, 0.2832, 0.9282], ["Pr", 0.527, 0.7886, 0.6568], ["O", 0.1256, 0.3293, 0.6249], ["Pr", 0.8371, 0.0058, 0.9328], ["N", 0.3899, 0.6288, 0.8178], ["Pr", 0.8786, 0.9168, 0.8453], ["Pr", 0.8719, 0.3604, 0.9287], ["Zr", 0.0127, 0.2447, 0.873], ["Pr", 0.8237, 0.2467, 0.6443], ["O", 0.9777, 0.472, 0.6246], ["N", 0.5745, 0.7894, 0.7101], ["N", 0.485, 0.9873, 0.9627], ["Zr", 0.3085, 0.49, 0.7811], ["O", 0.3302, 0.1705, 0.6264], ["O", 0.8961, 0.5533, 0.7694], ["O", 0.1547, 0.8168, 0.6297], ["O", 0.7014, 0.8408, 0.626], ["O", 0.1882, 0.0337, 0.6828], ["Pr", 0.8885, 0.5859, 0.8471], ["Pr", 0.8394, 0.5052, 0.7182], ["O", 0.1663, 0.8272, 0.9636], ["O", 0.0436, 0.9822, 0.7394], ["Pr", 0.3961, 0.9225, 0.8065], ["O", 0.5352, 0.5935, 0.7687], ["N", 0.0986, 0.4415, 0.7972], ["Zr", 0.6427, 0.4859, 0.6497], ["N", 0.6038, 0.3518, 0.7381], ["O", 0.35, 0.6746, 0.9634], ["O", 0.4912, 0.5064, 0.6265], ["Pr", 0.6106, 0.4206, 0.7888], ["O", 0.0351, 0.1651, 0.8309], ["Pr", 0.485, 0.5012, 0.7153], ["N", 0.9689, 0.3911, 0.856], ["O", 0.4632, 0.338, 0.6771], ["N", 0.5406, 0.8985, 0.7689], ["Pr", 0.2252, 0.1098, 0.7745]]}, "definitions": "The barrier for holes is the channel's valence edge less the insulator's, and that for electrons is the insulator's conduction edge less the channel's. By our own rule, the glass's valence edge passes over one filled level for every 20 anions, which in oxides usually puts it 0.2 to 0.7 eV under the highest, and with nitrogen can put it further. Its conduction edge passes over up to as many empty levels that are spread over fewer than ten atoms.", "run_times": ["r²SCAN and HSE06 on the channel's crystal in our DFT code (8 atoms): 8 s on 16 vCPUs (Intel Xeon).", "melt, quench and vibrations of the glass with PET-MAD, 6 runs (99 atoms): 1,447 to 1,537 s each on 4 vCPUs (AMD EPYC).", "r²SCAN relaxation of the glass in our DFT code, 6 runs (99 atoms): 322 to 1,583 s each on 16 vCPUs (Intel Xeon).", "levels of the glass in our DFT code, once with HSE06 and twice with dielectric-dependent PBE0, 6 runs (99 atoms): 261 to 982 s each on 16 vCPUs (AMD EPYC, Intel Xeon).", "melt and quench of the insulator on the channel with PET-MAD, 10 runs (270 atoms): 1,087 to 1,876 s each on 16 vCPUs (AMD EPYC).", "r²SCAN relaxation of the stack in our DFT code, 10 runs (366 atoms): 332 to 1,128 s each on 16 vCPUs (AMD EPYC, Intel Xeon)."]}